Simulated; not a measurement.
{"formula": "ScCoNiP2", "space_group": "I-4m2", "property": "electric field gradients and quadrupole couplings", "method": {"name": "r²SCAN", "program": "our DFT code", "known_error": "In our tests on 74 crystals, none a known magnet or with a U, 83 quadrupole couplings lay typically 10% from the measured ones, but small ones can be far off, and in four salts with nearly degenerate d orbitals Fe's Mössbauer splittings were mostly 1.6 to 3 times too large."}, "notes": ["The gradients are for atoms at rest. Vzz is the tensor's principal value of largest size. A coupling is the size of eQVzz/h, for the isotope's tabulated quadrupole moment Q (Stone, IAEA, INDC(NDS)-0833, 2021).", "The gradient at Ni is less sure than the known error says. In our repeats of gradients over 0.3 × 10²¹ V/m² that passed our other checks, our DFT code's and VASP's sizes differed by over a quarter at 17 of 48 sites of Ni and 12 of 44 of Ir, against 4% of all others.", "The gradients are those of the magnetic state, whose order, uneven filling of the orbitals or slight distortion can give a site a gradient or an asymmetry that the structure's symmetry forbids. Where it makes a site's atoms differ, the largest is given. An NQR line leaves out the hyperfine field of that order, which would split it.", "The remaining notes are on the crystal's structure and ground state.", "r²SCAN puts the magnetic metals Cr, Fe and Co too low in energy beside many of their compounds, so one that has been made can seem unstable, most of all where that element is among its competing phases.", "r²SCAN can give a metal moments that are too large, or that the real one lacks, and can choose the wrong order."], "caution": "Some of these results are doubtful; see the notes after them.", "structure": {"cell": {"a": 3.697, "c": 9.349}, "sites": [["Sc", "2a", 0, 0, 0], ["Co", "2c", 0, 0.5, 0.25], ["Ni", "2d", 0, 0.5, 0.75], ["P", "4e", 0, 0, 0.3819]], "relaxed_in": "r²SCAN", "starting_structure": "a calculated one from the Alexandria database"}, "values": {"sites": {"Sc": {"Vzz_1e21_V_per_m2": -0.66, "asymmetry": 0.0, "Vzz_axis": "along c", "isotope": "45Sc", "quadrupole_coupling_size_MHz": 3.53, "highest_NQR_line_MHz": 0.756}, "Co": {"Vzz_1e21_V_per_m2": -4.33, "asymmetry": 0.0, "isotope": "59Co", "quadrupole_coupling_size_MHz": 44.0, "highest_NQR_line_MHz": 9.42}, "Ni": {"Vzz_1e21_V_per_m2": -1.23, "asymmetry": 0.0, "isotope": "61Ni", "quadrupole_coupling_size_MHz": 4.83, "highest_NQR_line_MHz": 2.41}, "P": {"Vzz_1e21_V_per_m2": 4.79, "asymmetry": 0.19}}}, "ground_state": {"method": "r²SCAN", "program": "our DFT code", "energy_above_hull_meV_per_atom": 35, "magnetic_order": "antiferromagnetic"}, "notes_on_the_results": {"notes": ["At Co, Ni and P, a coarser mesh of k-points may change the gradient by up to a quarter, or by 0.04 × 10²¹ V/m² where it is small."]}, "run_times": {"this_property": ["Our DFT code, r²SCAN single point with electric field gradients, 2 runs (10 atoms, spin-polarised): 67 s (1,440 k-points) and 1.7 min (2,904 k-points) on 16 vCPUs (AMD EPYC)."]}}